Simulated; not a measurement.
{"formula": "RbNaNpF6", "space_group": "P-31c", "property": "magnetic ground state among collinear orders", "method": {"name": "r²SCAN+U (U = 1 eV on Np)", "program": "dft", "known_error": "Our tests don't give its error for the magnetic order of a compound of Np or Pu, and it can choose the wrong order, or give one to a crystal that really has none."}, "notes": ["The moments are spins alone, and a site's is that within a sphere whose radius is about 0.4 of its atom's shortest bond.", "The values with spin–orbit coupling rest on a further run, with no atom moved and the spins started along c. All the others leave it out. A small change in an actinide's spin doesn't show that the coupling matters little.", "The moments on neptunium are the spins alone, without the orbital moment, which opposes the spin and is usually as large or larger. The real moments on neptunium, and their order, may be quite different, or they may vanish.", "This is the lowest state found from seven collinear starts.", "With spin–orbit coupling a gap in r²SCAN+U is usually too narrow, so it needn't be nearer the real one than the gap without."], "caution": "Some of these results are doubtful; see the notes after them.", "values": {"magnetic_order": "ferromagnetic", "kind_of_order_is_decided_in_this_method": false, "net_moment_μB_per_formula_unit": 3.0, "magnetisation_T": 0.19, "site_moments_μB": {"Np": 2.58}, "with_spin_orbit": {"sizes_of_spin_moments_μB": {"Np": 2.45}, "net_spin_moment_μB_per_formula_unit": 2.87}, "without_it_on_the_same_k_points": {"sizes_of_spin_moments_μB": {"Np": 2.58}, "net_spin_moment_μB_per_formula_unit": 3.0}}, "structure": {"cell": {"a": 6.035, "c": 11.65}, "sites": [["Rb", "2b", 0, 0, 0], ["Na", "2c", "1/3", "2/3", 0.25], ["Np", "2d", "2/3", "1/3", 0.25], ["F", "12i", 0.0167, 0.3796, 0.649]], "relaxed_in": "r²SCAN+U (U = 1 eV on Np)", "starting_structure": "a calculated one from the Alexandria database"}, "ground_state": {"method": "r²SCAN+U", "program": "dft", "energy_above_hull_meV_per_atom": 60}, "notes_on_the_results": {"notes": ["The lowest orders that were compared lie within 1 meV per magnetic atom of each other, so in this method the crystal would order only below about 10 K, if at all, unless other pairs of spins couple more strongly.", "The magnetic order is undecided, since the lowest states are too close to rank with confidence. One of them has opposed spins and no net moment, and the values are for another.", "The electrons with a U may settle in several states, and this is the lowest that a search found in this cell. A run that starts from free atoms' orbitals, with high parallel spins, ends instead in a metal. That lies 109 meV per atom above the lowest state that a search of the orbitals finds, with both on a starting guess that a learned potential had relaxed and DFT hadn't."]}}